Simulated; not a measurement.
{"formula": "La3NiPd2Sn3", "space_group": "P-62m", "property": "Bader charges", "method": {"name": "r²SCAN, with Bader's analysis of the density", "program": "our DFT code", "known_error": "In our tests on over 100 crystals, our DFT code's and VASP's mean charges of an element differed by 0.01 e in the median, and by about 0.3 e at most, in perchlorates, where our DFT code's match a calculation with all the electrons."}, "notes": ["A Bader charge is not an oxidation state: in a salt it's usually smaller, and in an alloy it also counts how the atoms share the space.", "Our own script averages the atoms' charges, and gives any maximum of the density on a bond between two like atoms of a non-metal or metalloid to those atoms.", "Electrons between the atoms, as in an electride, count as an atom's unless the density has a maximum there.", "The values leave out spin–orbit coupling."], "structure": {"cell": {"a": 7.684, "c": 4.119}, "sites": [["La", "3f", 0.4117, 0, 0], ["Ni", "1a", 0, 0, 0], ["Pd", "2d", "1/3", "2/3", 0.5], ["Sn", "3g", 0.7619, 0, 0.5]], "relaxed_in": "r²SCAN", "starting_structure": "a calculated one from the Open Quantum Materials Database"}, "values": {"mean_charges_e": {"La": 1.43, "Ni": -0.61, "Pd": -1.19, "Sn": -0.43}, "mean_basin_volumes_Å3": {"La": 22.1, "Ni": 16.6, "Pd": 24.7, "Sn": 26.1}}, "ground_state": {"method": "r²SCAN", "program": "our DFT code", "energy_above_hull_meV_per_atom": 0, "magnetic_order": "none"}, "run_times": {"this_property": ["Our DFT code, r²SCAN single point with Bader charges (9 atoms, 588 k-points): 54 s on 4 vCPUs (AMD EPYC)."]}}